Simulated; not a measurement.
{"formula": "Be2GeSiP4", "space_group": "I-4", "property": "phonon spectrum", "method": {"name": "harmonic phonons by finite displacements in r²SCAN", "program": "The DFT code for the forces and phonopy 4.13 for the interpolation, with our own scripts for the force constants and sums", "known_error": "In our tests of r²SCAN on insulators without moments, the highest optical frequency at Γ, without any longitudinal shift, was typically 1.3% from the measured one (91 crystals) and the entropy at 298 K 1.2% (62), with nine in ten within about 6 and 4%, but one soft polar mode was 30% too low."}, "notes": ["The force constants are from frozen waves at 10 distinct wavevectors, on a superlattice that is at least 14 Å across.", "The LO–TO splitting is from Born charges and ε∞ found by perturbation theory with r²SCAN.", "The optical frequencies at Γ are without the shift of the longitudinal modes.", "The sums over the modes are given whether or not the crystal survives to each temperature, and leave out anharmonicity and thermal expansion.", "An instability between the calculated wavevectors could be missed, as could a weak one to a uniform strain.", "The Debye temperature is that of a Debye spectrum with the same mean frequency, and can lie far from the usual one, which rests on the sound waves.", "The dispersion's lines are in the reciprocal axes of the conventional cell, and run from Γ up to the wave that doubles the primitive cell. A point with * is interpolated, which is least sure for the lowest branches, and can make a real mode imaginary. At ζ = 0 the longitudinal modes have their shift for that direction.", "Wavevectors q are in the reciprocal axes of the conventional cell."], "values": {"has_imaginary_modes": false, "highest_frequency_cm-1": 617, "optical_frequencies_at_gamma_cm-1": [169, 169, 203, 244, 244, 256, 332, 341, 370, 370, 391, 396, 473, 473, 477, 534, 534, 579, 579, 588, 601], "highest_longitudinal_frequency_at_gamma_cm-1": 617, "frequencies_at_zone_boundary_cm-1": {"q = (1/2, 1/2, 0)": [113, 116, 118, 141, 166, 168, 213, 231, 293, 294, 364, 378, 382, 392, 396, 481, 487, 491, 557, 559, 559, 562, 585, 603], "q = (0, 0, 1)": [119, 119, 150, 153, 153, 198, 198, 206, 247, 257, 382, 382, 386, 386, 398, 476, 488, 488, 549, 549, 575, 575, 601, 609], "q = (1/2, 0, 1/2)": [122, 138, 151, 174, 193, 209, 238, 245, 252, 285, 322, 346, 370, 396, 400, 463, 490, 493, 547, 554, 557, 569, 575, 581]}, "dispersion_cm-1": {"(ζ, 0, 0)": {"ζ = 0": [0, 0, 0, 169, 169, 203, 244, 245, 256, 332, 341, 370, 372, 391, 396, 473, 476, 477, 534, 536, 579, 588, 597, 601], "ζ = 1/4*": [74, 80, 116, 181, 187, 191, 224, 244, 262, 322, 331, 361, 373, 390, 395, 463, 482, 488, 537, 546, 571, 572, 592, 595], "ζ = 1/2": [124, 129, 138, 168, 203, 219, 230, 246, 258, 293, 315, 346, 369, 397, 399, 463, 490, 492, 543, 550, 560, 569, 579, 589], "ζ = 3/4*": [128, 131, 140, 173, 178, 202, 214, 220, 257, 263, 346, 365, 378, 398, 401, 470, 490, 493, 547, 557, 562, 578, 583, 594], "ζ = 1": [119, 119, 150, 153, 153, 198, 198, 206, 247, 257, 382, 382, 386, 386, 398, 476, 488, 488, 549, 549, 575, 575, 601, 609]}, "(ζ, ζ, 0)": {"ζ = 0": [0, 0, 0, 169, 169, 203, 244, 245, 256, 332, 341, 370, 372, 391, 396, 473, 476, 477, 534, 536, 579, 588, 597, 601], "ζ = 1/8*": [48, 59, 89, 168, 185, 196, 227, 246, 261, 328, 336, 366, 374, 387, 397, 467, 476, 488, 537, 539, 575, 581, 592, 599], "ζ = 1/4": [89, 111, 144, 164, 179, 200, 203, 240, 261, 324, 340, 358, 380, 381, 399, 467, 482, 493, 543, 547, 565, 575, 581, 597], "ζ = 3/8*": [111, 125, 132, 160, 171, 177, 192, 244, 264, 317, 357, 365, 384, 387, 398, 474, 488, 492, 551, 552, 564, 568, 580, 599], "ζ = 1/2": [113, 116, 118, 141, 166, 168, 213, 231, 293, 294, 364, 378, 382, 392, 396, 481, 487, 491, 557, 559, 559, 562, 585, 603]}, "(0, 0, ζ)": {"ζ = 0": [0, 0, 0, 169, 169, 207, 244, 244, 258, 332, 341, 370, 370, 391, 397, 473, 473, 481, 534, 534, 579, 579, 591, 617], "ζ = 1/4*": [43, 43, 61, 167, 167, 203, 237, 237, 250, 333, 348, 372, 372, 379, 404, 476, 476, 481, 536, 536, 577, 577, 592, 617], "ζ = 1/2": [81, 81, 116, 162, 162, 195, 221, 221, 233, 324, 362, 374, 377, 377, 406, 479, 482, 482, 544, 544, 572, 572, 595, 614], "ζ = 3/4*": [109, 109, 147, 156, 156, 204, 205, 205, 220, 294, 376, 381, 381, 384, 403, 477, 486, 486, 549, 549, 572, 572, 599, 611], "ζ = 1": [119, 119, 150, 153, 153, 198, 198, 206, 247, 257, 382, 382, 386, 386, 398, 476, 488, 488, 549, 549, 575, 575, 601, 609]}}, "density_of_states": {"bin_width_cm-1": 40, "percent_of_modes": [0, 1, 5, 8, 10, 8, 5, 4, 7, 11, 3, 4, 8, 9, 15, 1]}, "mean_frequency_cm-1": 360, "mean_frequency_by_element_cm-1": {"Be": 511, "Ge": 207, "Si": 367, "P": 321}, "debye_temperature_of_the_mean_frequency_K": 691, "widest_gap_cm-1": 56, "branch_groups": [{"branches": 15, "range_cm-1": [0, 406], "kinetic_energy_percent": {"P": 65, "Ge": 20}}, {"branches": 3, "range_cm-1": [462, 496], "kinetic_energy_percent": {"Si": 55, "P": 40}}, {"branches": 6, "range_cm-1": [534, 617], "kinetic_energy_percent": {"Be": 81, "P": 17}}], "zero_point_energy_meV_per_atom": 67.0, "vibrational_free_energy_meV_per_atom": {"50 K": 67, "100 K": 66, "200 K": 58, "298 K": 44, "600 K": -37, "1000 K": -200}, "vibrational_entropy_J_per_K_mol_atoms": {"50 K": 0.7, "100 K": 3.5, "200 K": 10.9, "298 K": 17.7, "600 K": 32.7, "1000 K": 44.9}, "isochoric_heat_capacity_J_per_K_mol_atoms": {"50 K": 2.0, "100 K": 6.8, "200 K": 14.8, "298 K": 19.1, "600 K": 23.2, "1000 K": 24.3}, "isochoric_specific_heat_at_298_K_J_per_g_K": 0.629, "mean_on_site_force_constant_N_per_m": {"Be": 148, "Ge": 237, "Si": 259, "P": 220}, "rms_displacement_along_one_axis_at_298_K_Å": {"Be": 0.085, "Ge": 0.071, "Si": 0.071, "P": 0.072}, "rms_displacement_along_one_axis_at_0_K_Å": {"Be": 0.065, "Ge": 0.038, "Si": 0.046, "P": 0.046}, "rms_displacement_by_axis_at_298_K_Å": {"Be": {"c": 0.085, "perpendicular to c": 0.085}, "Ge": {"c": 0.071, "perpendicular to c": 0.071}, "Si": {"c": 0.071, "perpendicular to c": 0.072}, "P": {"c": 0.072, "perpendicular to c": 0.072}}}, "structure": {"cell": {"a": 5.152, "c": 10.293}, "sites": [["Be", "2a", 0, 0, 0], ["Be", "2c", 0, 0.5, 0.25], ["Ge", "2b", 0, 0, 0.5], ["Si", "2d", 0, 0.5, 0.75], ["P", "8g", 0.2306, 0.2437, 0.1274]], "relaxed_in": "r²SCAN", "starting_structure": "a calculated one from the Open Quantum Materials Database"}, "ground_state": {"method": "r²SCAN", "program": "dft", "energy_above_hull_meV_per_atom": 0, "magnetic_order": "none"}, "notes_on_the_results": {"notes": ["The zone's boundary is listed only where a wave doubles the cell. The softest mode there has 60% of its kinetic energy on Ge and 36% on P, and moves the atoms mostly perpendicular to c. Ge moves furthest.", "The remaining notes are on the crystal's structure and ground state.", "At its size, the gap in r²SCAN is typically 20 to 40% too narrow, by our tests, and can be under half the real one."]}, "run_times": {"this_property": ["r²SCAN single point, 15 runs (8 atoms, 256 k-points): 12 to 24 s each on 4 vCPUs (AMD EPYC), summing to 4.7 min.", "r²SCAN single point, 117 runs: from 9 s (16 atoms, 128 k-points) to 24 s (32 atoms, 64 k-points) on 16 vCPUs, summing to 31 min.", "r²SCAN DFPT permittivity and Born charges with their ground state (8 atoms, 128 k-points, 432-point k-mesh for the density and further k-points of its own for the field's response): 26 s on 16 vCPUs (AMD EPYC).", "phonopy, phonon spectrum and thermal properties from given force constants (8 atoms): 4 s on 4 vCPUs (Intel Xeon).", "phonopy, phonon density of states from given force constants (8 atoms): 3 s on 4 vCPUs (Intel Xeon).", "phonopy, phonon dispersion from given force constants (8 atoms): 2 s on 4 vCPUs (Intel Xeon).", "Together these used 8.8 vCPU-hours."]}}